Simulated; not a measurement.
{"formula": "Tl2Au2P2Se6", "space_group": "C2/m", "property": "electronic permittivity and Born charges", "method": {"name": "HSE06 perturbation theory, with the ions held, on the structure from r²SCAN+rVV10", "program": "dft", "known_error": "In our tests of HSE06 on 19 crystals without moments, the electronic permittivity was typically 2% from the measured one, and at worst 35% too low."}, "notes": ["The indices and the reflectance, at normal incidence, hold well below the gap and above the vibrations, and the polarisability is by Clausius and Mossotti's relation. A single permittivity is a mean over directions, and the single index and the reflectance follow from the mean electronic permittivity. The principal indices are listed lowest first, and the birefringence is their spread.", "Tensors have x along a and y in the plane of a and b, and a Born tensor is that of the atom at its site's listed position, with a row for each direction of the field. An element's sites are numbered in the structure's order.", "The structure's stability wasn't tested in HSE06.", "The values leave out spin–orbit coupling.", "The remaining notes are on the crystal's structure and ground state.", "Without spin–orbit coupling, a narrow gap in r²SCAN+rVV10 of a compound of Sb, Te, Hg or Tl can be too wide as well as too narrow."], "caution": "Some of these results are doubtful; see the notes after them.", "values": {"electronic_permittivity": 7.82, "refractive_index": 2.8, "principal_refractive_indices": [2.763, 2.767, 2.858], "birefringence": 0.095, "reflectance_below_the_gap": 0.224, "electronic_polarisability_Å3_per_formula_unit": 51.8, "electronic_permittivity_tensor": [[7.94, 0, -0.27], [0, 7.66, 0], [-0.27, 0, 7.87]], "born_charges_e": [{"site": "Tl", "mean": 2.13, "tensor": [[2.12, 0, 0.01], [0, 2.26, 0], [-0.14, 0, 2.01]]}, {"site": "Au", "mean": 0.35, "tensor": [[0.24, 0, -0.47], [0, -0.02, 0], [-0.22, 0, 0.81]]}, {"site": "P", "mean": 1.81, "tensor": [[2.28, 0, 0.79], [0, 1.55, 0], [0.09, 0, 1.59]]}, {"site": "Se1", "mean": -1.66, "tensor": [[-1.9, 0, -0.71], [0, -0.97, 0], [-0.44, 0, -2.11]]}, {"site": "Se2", "mean": -1.31, "tensor": [[-1.37, 0.22, 0.2], [0.27, -1.41, -0.02], [0.35, -0.11, -1.15]]}]}, "structure": {"cell": {"a": 12.248, "b": 7.163, "c": 8.363, "beta": 121.6}, "sites": [["Tl", "4i", 0.2186, 0, 0.7731], ["Au", "4g", 0, 0.2673, 0], ["P", "4i", 0.4664, 0, 0.3463], ["Se", "4i", 0.2598, 0, 0.1826], ["Se", "8j", 0.0604, 0.2435, 0.3262]], "relaxed_in": "r²SCAN+rVV10", "starting_structure": "a measured one from the Crystallography Open Database"}, "ground_state": {"method": "r²SCAN+rVV10", "program": "dft", "energy_above_hull_meV_per_atom": 0, "magnetic_order": "none"}, "notes_on_the_results": {"notes": ["The DFT code puts the error of ε∞ from its k-points at 0.088, or 1.1% of its mean, which is within the 5% that we allow.", "Where the gap without exact exchange is narrow or closed, as it is here, HSE06's electronic permittivity can be far off."]}, "run_times": {"this_property": ["HSE06 single point (12 atoms, 3×3×3 k-mesh): 30 s on 16 vCPUs (Intel Xeon).", "HSE06 DFPT permittivity and Born charges with their ground state (12 atoms, 3×3×3 k-mesh, 6×6×6 k-mesh for the field's response in a reduced basis, 2×2×2 k-mesh for the exact exchange in that response): 32 min on 32 vCPUs (AMD EPYC).", "Together these used 17 vCPU-hours."]}}